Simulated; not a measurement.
{"material": "amorphous Sb₃₄Ge₃₂Te₃₄", "family": "selector and phase-change alloys", "design": {"base": "Ge", "second": "Sb", "second_percent": 34, "third": "Te", "third_percent": 34, "fourth": null, "fourth_percent": 0}, "nominal_atomic_percent": {"Ge": 32.0, "Sb": 34.0, "Te": 34.0}, "method": "A learned potential (a NEP) cooled 6 melts of about 100 atoms (starting temperature 1200 K) at 0.7 K/ps, under 0.3 GPa, and another, PET-MAD, annealed them. r²SCAN+rVV10 then relaxed each glass's atoms and volume at 0 K. The melts were cooled under a load, which was chosen to bring six trial glasses near their measured densities. So fast a quench leaves more disorder than a real glass has, and the composition may really crystallise or unmix. The cells were relaxed in r²SCAN+rVV10 at one k-point, without spin, first by VASP and then more tightly by our DFT code, which moved a cell's atoms by up to 0.32 Å. The density, the neighbours, the spectrum and HSE06's levels are our DFT code's, of the cells as it left them. The moduli, the formation energy and any dielectric constant are VASP's, of the cells as VASP had left them. A cell counts as relaxed if no force is over 0.15 eV/Å. A learned potential proposes how the ions follow a strain or a field, and directions in which it slides are pinned. That can leave one cell's modulus a fifth too high. The moduli are Voigt's averages, an upper bound. Neighbours are counted within 0.4 Å of the sum of their covalent radii but not across four-membered rings, and their means are over the atoms. The mean bond length averages each kind of bond's median. The formation energy is from the elements' crystals and molecules, whose runs had their own cutoff and k-meshes, with no correction. The electrons' responses are plain r²SCAN's. The spectrum is our DFT code's, of independent electrons on a 2×2×2 mesh, with the empty bands raised by HSE06's shift. Tauc's line is fitted where α is 100,000 to 400,000 per cm. The index is at 1550 nm, from that spectrum alone. The index leaves out the defects' absorption, below the Tauc gap or under 0.25 eV in r²SCAN. A nearly gapless cell's index can be a fifth from the others'. In plain r²SCAN the mean gap of the cells is 0.36 eV at Γ, but 0.11 eV on the spectrum's mesh, so a gap at Γ can overstate a cell's band gap.", "check_against_measurements": {"summary": "Against measurements on chalcogenide films and glasses, this method's mean error, and its root-mean-square error in a change, were: density 3% low and 4% (32 cases, and 1 with no value); Young's modulus 14% low and 20% (32 cases); index 7% high and 11% (18 cases); dielectric constant κ 4% high and 24% (8 cases, and 2 with no value); Tauc gap 22% low and 29% (27 cases). Over amorphous materials of all sorts, they were 1% high and 2% for 50 bond lengths, and 1% high and 13% for 53 coordination numbers. Between like materials the Tauc gap did no better than predicting no change. There were too few cases to judge dielectric constant κ. No formation energy or thermal conductivity was compared. The check didn't have our DFT code's relaxation, spectra and levels, so the errors with those are untested.", "properties": {"density": {"bar": "met", "least_change_taken_as_resolved": "10%"}, "Young's modulus": {"bar": "missed, with an error in a change of 20%, against a bar of 13% and 44% for predicting no change", "least_change_taken_as_resolved": "22%"}, "refractive index": {"bar": "missed, with an error in a change of 11%, against a bar of 3.5% and 22% for predicting no change", "least_change_taken_as_resolved": "13%"}, "mean bond length": {"bar": "missed, with an error in a change of 2.7% among films, against a bar of 2% and 22% for predicting no change", "least_change_taken_as_resolved": "4%"}, "mean coordination number": {"bar": "missed, with an error in a change of 13% (15% among films), against a bar of 10% and 69% for predicting no change", "least_change_taken_as_resolved": "17%"}}, "failed": {"Tauc gap, between like materials": "an error in a change of 29%, against a bar of 9% and 24% for predicting no change"}}, "density_g_per_cm3": {"mean": 5.739, "standard_error": 0.031, "cells": 6}, "youngs_modulus_gpa": null, "refractive_index": null, "tauc_gap_ev": {"mean": 0.334, "standard_error": 0.033, "cells": 6}, "mean_coordination": {"mean": 3.07, "standard_error": 0.011, "cells": 6}, "mean_bond_length_angstrom": {"mean": 2.732, "standard_error": 0.005, "cells": 6}, "formation_energy_ev_per_atom": {"mean": 0.092, "standard_error": 0.002, "cells": 6}, "reuss_lower_bound_on_youngs_modulus_gpa": null, "neighbours": {"Ge": {"Ge": {"number": 1.24, "median_distance_angstrom": 2.499}, "Sb": {"number": 1.021, "median_distance_angstrom": 2.697}, "Te": {"number": 1.516, "median_distance_angstrom": 2.678}}, "Sb": {"Ge": {"number": 0.961, "median_distance_angstrom": 2.697}, "Sb": {"number": 1.353, "median_distance_angstrom": 2.909}, "Te": {"number": 0.863, "median_distance_angstrom": 2.878}}, "Te": {"Ge": {"number": 1.426, "median_distance_angstrom": 2.678}, "Sb": {"number": 0.863, "median_distance_angstrom": 2.878}}}, "spectrum": {"note": "Near and below the gap it includes the defect states that so fast a quench leaves. There one cell's transition can dominate, and so coarse a mesh can exaggerate it. Points that those lowest transitions dominate are left out.", "photon_energy_ev": [0.8, 1.3, 1.8, 2.3, 2.8, 3.3], "epsilon_2": [12.862, 17.576, 20.521, 21.115, 20.201, 18.303]}, "each_cells_hse06_gap_between_levels_at_gamma_ev": [0.464, 0.572, 0.565, 0.531, 0.523, 0.509], "hse06_shift_of_the_spectrum_ev": 0.219, "each_cells_refractive_index": [4.942, null, 5.696, null, 5.234, 4.851], "notes_on_the_results": {"why_null": "Values of refractive_index and each_cells_refractive_index that aren't known to be sound are left out. Values of youngs_modulus_gpa and reuss_lower_bound_on_youngs_modulus_gpa that aren't known to be sound are left out.", "remarks": ["Cell 1 gave no response to a field. As VASP had left it, its gap in r²SCAN is under 0.25 eV, which is too narrow for a finite field.", "Cell 2 gave no response to a field. As VASP had left it, its gap in r²SCAN is under 0.25 eV on the spectrum's finer mesh, which is too narrow for a finite field, and its response is left out.", "Cell 3 gave no response to a field. As VASP had left it, its gap in r²SCAN is under 0.25 eV, which is too narrow for a finite field.", "Cell 4 gave no response to a field. As VASP had left it, its gap in r²SCAN is under 0.25 eV on the spectrum's finer mesh, which is too narrow for a finite field, and its response is left out.", "HSE06's highest filled and lowest empty levels at Γ may be a defect's.", "HSE06's shift is how much further apart it puts the six levels on each side of the gap, on average, than r²SCAN does.", "Tauc's line is fitted to the cells' mean r²SCAN spectrum of independent electrons, raised by HSE06's shift, where α is 100,000 to 400,000 cm⁻¹.", "The cells that have a spectrum have a mean density of 5.739 g/cm³."]}, "run_times": ["melt and quench on a learned NEP in LAMMPS, and an anneal on PET-MAD-S 1.6, 6 runs (100 atoms): 1,160 to 1,261 s each on 4 vCPUs (AMD EPYC).", "r²SCAN+rVV10 relaxation in our DFT code, 6 runs (100 atoms): 55 to 118 s each on 8 vCPUs (AMD EPYC).", "r²SCAN optical spectrum and HSE06 levels in our DFT code, 6 runs (100 atoms): 119 to 208 s each on 16 vCPUs (AMD EPYC)."]}